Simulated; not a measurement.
{"what": "The least recoil energy that knocks OH off a surface, as in sputtering and in the ion step of plasma atomic layer etching", "surface": "hydroxylated monoclinic ZrO₂(001), with 7.5 bridging OH per nm²", "kick": "It's given to the group OH, led by its O, along the outward normal. All its atoms get the same velocity, whereas a real collision usually hits one. Of a recoil of the O alone, only 94% would be the motion of the group as a whole, so its threshold could be quite different.", "series": "Other records change the material, its ending, the modifier, its coverage, the kicked atoms or the angle.", "method": "Born–Oppenheimer molecular dynamics in plane-wave PAW DFT, with r²SCAN in VASP, a cutoff of 400 eV and no dipole correction. It has Γ alone, Gaussian smearing of 0.08 eV, whose free energy it follows, and the PAW files H, O and Zr_sv.", "search": "The kicked atoms are given one common velocity, and the rest start still, at 0 K. Velocity Verlet moves them on VASP's forces, with no thermostat and a time step that keeps each move under about 0.1 Å. As bonds stretch, the electrons are solved again from spin-polarised starts, and a lower state is taken. A trial near the threshold then goes back to about where that state became the lower. The energy that it still gains is added to the outward motion of the kicked atoms and their ligands. A trial ends once the leading atom has turned back, or has come clear, with whatever it carries, by 2.5 Å more than the covalent radii's sum and at least 4 Å, or by 0.8 Å less once it's over the whole slab and pulled by under 0.2 eV/Å. One that does neither in 1.6 ps or 700 steps, or that nears the slab's next image, counts as not leaving. One that is clear counts as leaving if it has energy to spare. That is its kinetic energy along the normal, less the binding that remains and the numerical drift of the total energy, of which a hot molecule, or one with atoms that weren't kicked, is charged only its rise's share. The binding comes from the slab and the fragment calculated apart, each neutral and as it stands. Kicks are tried until one that takes it off and one that doesn't lie within 6%. That assumes that a stronger kick never does less, which can fail where the atom runs into others or can take them with it. Where that seemed likely, a weaker kick was tried too.", "limits": "This is one site and one direction, and counts only the first flight. What leaves is taken to be neutral, and the electrons stay in their lowest state that was found. Their total spin is free to change, which a real flight may be too quick for, and would then cost more. There are no vibrations, which would spread the threshold, and no spin–orbit coupling, which would lower it for a heavy open-shell atom. It isn't the ion energy at which sputtering begins, since an ion passes on only part of its energy, and that has to be turned outwards.", "check_against_measurements": "Three thresholds in r²SCAN were checked against electron-beam damage. A threshold's largest part is the energy to free an atom, which was checked by 24 elements' cohesive energies, without zero-point or spin–orbit terms. In r²SCAN those are a mean of 0.36 eV (6%) off, and the differences between elements 0.51 eV (25%), of which 94% have the right sign. The three thresholds meet the marks that were set beforehand, and those differences miss theirs, of 20%. Neither check has a surface of this sort, so it's unchecked.", "slab": "Zr₃₂H₁₆O₇₂, over 107 Å². The slab was cut from the bulk crystal, with 4 trilayers, of which the lowest is held. Water was split on it, at places that were sought with the learned potential PET-MAD and ranked in r²SCAN+rVV10. Its back has the same ending, which is held too. Its lattice is r²SCAN+rVV10's, from our DFT code. Its free atoms were relaxed in r²SCAN in VASP, to a largest force of 0.02 eV/Å.", "threshold_in_r²SCAN": {"eV": 7.15, "between_eV": [6.896, 7.275], "found": "where the spare energy vanishes, by interpolation", "the_O_leaves_just_above_it_as": "OH", "ratio_to_the_frozen_removal_energy": 1.23}, "the_kicked_atoms": {"about": "In r²SCAN, before the kick. Bonds are judged by distance, up to 1.25 times the covalent radii's sum, but none is counted between a compound's cations, and only one for an H on a non-metal. Bader's charges scatter by about 0.1 e between like atoms.", "kicked_mass_Da": 17.0, "depth_of_the_O_under_the_highest_atom_Å": 0.48, "bonds_to_the_rest_Å": {"O–Zr": [2.15, 2.22]}, "bonds_within_the_group_Å": {"O–H": [0.96]}, "Bader_charges_e": {"the_kicked_O": -1.32, "the_whole_group": -0.67, "mean_of_the_atoms_that_hold_it": {"Zr": 2.64}}, "the_slab's_gap_on_these_k_points_eV": 4.41}, "frozen_removal_energy": {"about": "The energy to take the kicked atoms far away with every atom frozen, theirs and the slab's, as single points on the r²SCAN structure. The slab and the free atoms are each neutral, and each the lowest that a few starting spins led to. The other methods start from r²SCAN's electronic states, and only rVV10 has long-range dispersion. Nothing relaxes, so it's more than a desorption energy.", "eV": {"r²SCAN": 5.81, "r²SCAN+rVV10": 5.93, "PBEsol": 6.1, "RPBE": 5.2, "HSE06": 5.68}, "the_methods": "agree that it costs energy", "spread_eV": 0.9, "spread_%_of_r²SCAN's": 15.6, "moments_in_r²SCAN_μB": {"free OH": 1, "the slab that is left": 1.0}}, "trials_in_r²SCAN": [{"kick_eV": 6.896, "outcome": "OH comes clear, but would fall back", "after_fs": 79, "steps_calculated": 58, "highest_rise_of_the_group's_centre_Å": 3.84, "kinetic_energy_along_the_normal_eV": 0.73, "binding_that_remains_eV": 0.87, "spare_eV": -0.22, "gained_by_changes_of_spin_state_eV": 0.01, "drift_of_the_total_energy_%_of_the_kick": 1.2}, {"kick_eV": 7.275, "outcome": "OH leaves", "after_fs": 74, "steps_calculated": 56, "highest_rise_of_the_group's_centre_Å": 3.94, "kinetic_energy_along_the_normal_eV": 1.09, "binding_that_remains_eV": 0.87, "spare_eV": 0.11, "gained_by_changes_of_spin_state_eV": 0.01, "drift_of_the_total_energy_%_of_the_kick": 1.6}, {"kick_eV": 7.675, "outcome": "OH leaves", "after_fs": 67, "steps_calculated": 52, "highest_rise_of_the_group's_centre_Å": 3.92, "kinetic_energy_along_the_normal_eV": 1.47, "binding_that_remains_eV": 0.94, "spare_eV": 0.44, "gained_by_changes_of_spin_state_eV": 0.02, "drift_of_the_total_energy_%_of_the_kick": 1.2}, {"kick_eV": 8.43, "outcome": "OH leaves", "after_fs": 59, "steps_calculated": 48, "highest_rise_of_the_group's_centre_Å": 3.94, "kinetic_energy_along_the_normal_eV": 2.23, "binding_that_remains_eV": 0.9, "spare_eV": 1.25, "gained_by_changes_of_spin_state_eV": 0.02, "drift_of_the_total_energy_%_of_the_kick": 1.0}], "the_slowest_flight_that_left": {"about": "In r²SCAN, after the kick of 7.275 eV. The rise, the kinetic energy and the pull are along the normal, for the centre of mass of the kicked atoms with any ligands that hung on them, less any that have broken away. Their moment is that within the PAW spheres, which hold only part of it.", "columns": ["fs", "rise_Å", "kinetic_energy_eV", "the_cell's_potential_energy_eV", "pull_back_eV_per_Å", "moment_μB"], "rows": [[6.06, 0.54, 6.31, 0.98, 2.88, 0.0], [12.74, 1.06, 4.73, 2.43, 2.88, 0.0], [20.37, 1.58, 3.45, 3.51, 2.15, 0.0], [27.59, 2.0, 2.66, 4.23, 1.64, 0.0], [38.09, 2.54, 1.93, 4.91, 1.15, 0.0], [49.99, 3.05, 1.46, 5.27, 0.72, 0.29], [62.1, 3.52, 1.21, 5.44, 0.42, 0.34]], "hardest_pull_eV_per_Å": 3.07, "at_a_rise_of_Å": 0.8, "as_OH_comes_clear": {"angle_from_the_normal_deg": 20, "kinetic_energy_of_its_sideways_motion_eV": 0.14, "kinetic_energy_of_its_rotation_and_vibration_eV": 0.06, "kinetic_energy_of_the_slab_eV": 0.53, "largest_move_of_an_atom_of_the_slab_Å": 0.46}}, "tests_of_the_method": {"The frozen removal energy in r²SCAN on a shifted 2×2 mesh": {"eV": 5.81, "difference_eV": 0.0, "difference_%": 0.0}}, "structure": {"about": "In Å, with atoms counted from 0.", "cell": [[10.255, 0.0, 0.0], [0.0, 10.464, 0.0], [0.0, 0.0, 25.5]], "symbols": ["H", "H", "H", "H", "O", "O", "O", "O", "H", "H", "H", "H", "O", "O", "O", "O", "O", "O", "O", "O", "Zr", "Zr", "Zr", "Zr", "Zr", "Zr", "Zr", "Zr", "O", "O", "O", "O", "O", "O", "O", "O", "O", "O", "O", "O", "O", "O", "O", "O", "Zr", "Zr", "Zr", "Zr", "Zr", "Zr", "Zr", "Zr", "O", "O", "O", "O", "O", "O", "O", "O", "O", "O", "O", "O", "O", "O", "O", "O", "Zr", "Zr", "Zr", "Zr", "Zr", "Zr", "Zr", "Zr", "O", "O", "O", "O", "O", "O", "O", "O", "O", "O", "O", "O", "O", "O", "O", "O", "Zr", "Zr", "Zr", "Zr", "Zr", "Zr", "Zr", "Zr", "O", "O", "O", "O", "O", "O", "O", "O", "H", "H", "H", "H", "O", "O", "O", "O", "H", "H", "H", "H"], "positions": [[3.344, 7.197, 2.0], [8.471, 1.965, 2.001], [3.344, 1.965, 2.001], [8.47, 7.197, 2.002], [3.894, 6.554, 2.456], [3.894, 1.322, 2.456], [9.021, 6.554, 2.456], [9.021, 1.323, 2.457], [0.603, 0.282, 2.557], [5.73, 5.51, 2.561], [0.602, 5.511, 2.561], [5.73, 0.278, 2.562], [9.477, 9.136, 2.783], [4.349, 9.136, 2.783], [4.349, 3.903, 2.783], [9.478, 3.904, 2.783], [1.222, 0.825, 3.076], [1.222, 6.057, 3.077], [6.349, 6.056, 3.077], [6.349, 0.824, 3.078], [3.026, 10.246, 3.702], [3.026, 5.014, 3.702], [8.154, 10.246, 3.702], [8.153, 5.014, 3.702], [5.122, 7.667, 3.93], [10.249, 7.667, 3.93], [5.121, 2.435, 3.93], [10.249, 2.435, 3.93], [6.868, 3.492, 4.246], [6.868, 8.724, 4.246], [1.74, 8.725, 4.247], [1.74, 3.493, 4.247], [3.649, 6.476, 5.036], [3.649, 1.244, 5.036], [8.777, 6.476, 5.036], [8.777, 1.244, 5.037], [4.068, 9.157, 5.346], [4.068, 3.925, 5.346], [9.196, 9.157, 5.346], [9.196, 3.925, 5.346], [5.99, 6.868, 5.849], [0.862, 1.636, 5.848], [0.862, 6.868, 5.849], [5.989, 1.636, 5.849], [2.496, 8.031, 6.249], [2.496, 2.798, 6.249], [7.624, 8.03, 6.249], [7.624, 2.798, 6.25], [4.76, 5.456, 6.685], [4.76, 0.224, 6.684], [9.887, 5.456, 6.685], [9.887, 0.224, 6.685], [6.44, 9.511, 7.01], [6.44, 4.279, 7.01], [1.312, 9.511, 7.01], [1.312, 4.279, 7.01], [3.188, 1.335, 7.637], [3.188, 6.567, 7.637], [8.316, 6.567, 7.638], [8.316, 1.335, 7.638], [3.659, 9.109, 7.945], [3.659, 3.877, 7.945], [8.787, 3.877, 7.945], [8.787, 9.109, 7.945], [0.406, 6.166, 8.579], [0.406, 0.934, 8.579], [5.533, 6.166, 8.579], [5.533, 0.934, 8.579], [2.091, 10.225, 8.898], [2.091, 4.993, 8.898], [7.219, 10.225, 8.898], [7.219, 4.993, 8.898], [4.347, 7.654, 9.335], [4.347, 2.422, 9.335], [9.475, 7.654, 9.336], [9.475, 2.422, 9.336], [5.999, 8.796, 9.722], [0.871, 3.564, 9.723], [5.999, 3.564, 9.722], [0.871, 8.796, 9.723], [2.77, 6.527, 10.247], [2.77, 1.295, 10.247], [7.898, 6.527, 10.247], [7.898, 1.295, 10.247], [3.211, 9.212, 10.536], [3.211, 3.98, 10.536], [8.338, 9.212, 10.536], [8.338, 3.98, 10.536], [10.206, 6.993, 11.356], [10.206, 1.76, 11.355], [5.078, 1.761, 11.356], [5.078, 6.993, 11.356], [1.717, 8.015, 11.649], [1.717, 2.783, 11.649], [6.845, 8.015, 11.649], [6.845, 2.783, 11.649], [3.81, 5.444, 11.893], [3.81, 0.212, 11.893], [8.937, 5.444, 11.893], [8.938, 0.212, 11.893], [5.644, 9.666, 12.475], [5.643, 4.434, 12.475], [0.516, 4.434, 12.476], [0.516, 9.666, 12.475], [2.462, 6.54, 12.818], [7.59, 1.308, 12.818], [7.59, 6.54, 12.818], [2.462, 1.308, 12.818], [6.27, 10.254, 12.948], [1.142, 5.02, 12.948], [6.27, 5.022, 12.947], [1.142, 10.253, 12.948], [2.969, 9.116, 13.117], [2.969, 3.884, 13.116], [8.096, 9.116, 13.116], [8.096, 3.884, 13.116], [3.497, 3.236, 13.594], [8.625, 8.468, 13.594], [3.498, 8.468, 13.594], [8.625, 3.235, 13.594]], "held_atoms": [0, 1, 2, 3, 4, 5, 6, 7, 8, 9, 10, 11, 12, 13, 14, 15, 16, 17, 18, 19, 20, 21, 22, 23, 24, 25, 26, 27, 28, 29, 30, 31, 32, 33, 34, 35], "kicked_atoms": [112, 118], "direction_of_the_kick": [0, 0, 1], "moves_of_over_0.2_Å_by_the_end_of_the_trial_at_7.275_eV": {"O 84": [0.05, -0.07, 0.44], "O 100": [-0.11, -0.14, 0.2], "O 103": [0.17, -0.16, 0.3], "O 104": [0.17, 0.23, 0.08], "H 108": [-0.04, -0.3, 0.26], "H 109": [-0.02, -0.2, 0.15], "H 111": [0.08, -0.15, 0.39], "O 112": [-0.19, 0.66, 3.94], "H 116": [-0.26, 0.23, 0.3], "H 117": [-0.14, 0.12, 0.23], "H 118": [-0.96, 0.51, 3.96]}}, "run_times": ["r²SCAN relaxation in VASP (120 atoms): 898 s on 32 vCPUs (AMD EPYC).", "single point in VASP (r²SCAN), 8 runs (118 to 120 atoms): 153 to 1,039 s each on 32 vCPUs (AMD EPYC, Intel Xeon).", "single points of a free atom or molecule in VASP, in several spin states (r²SCAN), 5 runs (2 atoms): 43 to 53 s each on 16 vCPUs (AMD EPYC, Intel Xeon).", "a leg of a r²SCAN trajectory in VASP, 11 runs (120 atoms): 2,252 to 4,965 s each on 32 vCPUs (AMD EPYC, Intel Xeon).", "single points in VASP (r²SCAN, r²SCAN+rVV10, PBEsol, RPBE), 2 runs (118 to 120 atoms): 236 to 350 s each on 32 vCPUs (AMD EPYC, Intel Xeon).", "single points of a free atom or molecule in VASP, in several spin states (r²SCAN, r²SCAN+rVV10, PBEsol, RPBE) (2 atoms): 62 s on 16 vCPUs (AMD EPYC).", "r²SCAN single point in VASP, with Bader's charges by critic2 (120 atoms): 169 s on 32 vCPUs (Intel Xeon).", "single points in VASP (r²SCAN, HSE06), 2 runs (118 to 120 atoms): 1,182 to 2,182 s each on 32 vCPUs (AMD EPYC, Intel Xeon).", "single points of a free atom or molecule in VASP, in several spin states (r²SCAN, HSE06) (2 atoms): 54 s on 16 vCPUs (AMD EPYC)."]}